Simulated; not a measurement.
{"formula": "CuAuZn", "space_group": "I4mm", "property": "orbital make-up of the electronic states", "method": {"name": "r²SCAN, with Löwdin's projections of the states", "program": "our DFT code", "known_error": "In our tests on 61 crystals, our DFT code and VASP agreed within 0.05 eV on a centre and 1 point on a share nine times in ten, but another choice of orbitals often changes a share by 10 to 60% of itself, and typically moves a centre by 0.1 eV, or by 0.3 for an early metal's d and 0.7 for a metal's p."}, "notes": ["Our DFT code projects the states on free atoms' orbitals, made orthogonal by Löwdin's method, and our own script averages over energy, so counts and shares are approximate.", "A shell's centre is the mean energy of the middle 80% of its filled states, over all its element's atoms, and its marks are the means around their 10% and 90% points. Its count includes its share of the bonds, so a formally empty shell has one too.", "In our tests against measurement (in arXiv:1505.05245 and arXiv:2007.11150), r²SCAN put the d states of Zn and Cd 1.6 to 3.2 eV too high.", "Energies are from the Fermi level, and states are counted down to −12 eV, or −17 for Zn 3d. A shell may have gaps between its marks, so its centre is a mean and needn't be a level. Weight in a distant band can pull a mark far out, and the centre too.", "Densities of states are of both spins, and are converged to about 5%, except beside narrow peaks and in dips. Those at the Fermi level are averaged over about 0.1 eV, so beside a steep edge they take in its tail.", "These states are calculated without spin–orbit coupling, which would split Au 5d."], "caution": "Some of these results are doubtful; see the notes after them.", "structure": {"cell": {"a": 3.129, "c": 8.687}, "sites": [["Cu", "2a", 0, 0, 0], ["Au", "2a", 0, 0, 0.3225], ["Zn", "2a", 0, 0, 0.6446]], "relaxed_in": "r²SCAN", "starting_structure": "a calculated one from the Alexandria database"}, "values": {"filled_shells": {"Cu 3d": {"electrons_per_atom": 9.8, "centre_eV": -2.94, "lower_mark_eV": -4.6, "upper_mark_eV": -2.2}, "Au 5d": {"electrons_per_atom": 9.8, "centre_eV": -5.04, "lower_mark_eV": -6.8, "upper_mark_eV": -2.9}, "Zn 3d": {"electrons_per_atom": 10.0, "centre_eV": -7.77, "lower_mark_eV": -8.1, "upper_mark_eV": -6.7}}, "states_at_the_fermi_level_per_eV_per_atom": 0.26, "mean_states_per_eV_per_atom_in_ranges_from_the_fermi_level": {"−1.5 to 0 eV": 0.3, "−0.3 to 0 eV": 0.28, "0 to 0.3 eV": 0.26, "0 to 1.5 eV": 0.22}, "shares_at_the_fermi_level_percent": {"Cu 3d": 10, "Au 5d": 8, "Zn 3d": 1, "the rest": 81}, "states_at_the_fermi_level_per_eV_per_atom_of_its_element": {"Cu 3d": 0.082, "Au 5d": 0.063, "Zn 3d": 0.007}}, "ground_state": {"method": "r²SCAN", "program": "our DFT code", "energy_above_hull_meV_per_atom": 21, "magnetic_order": "none"}, "notes_on_the_results": {"notes": ["Within 1.5 eV of the Fermi level the density of states, per eV and atom and averaged over about 0.1 eV, is highest (0.34) at the lower end of that range. Within 1.5 eV of the Fermi level it is lowest (0.18) at +1.40 eV.", "The rest of the states lies in shells that aren't named, such as most elements' outer s, or in no orbital, as between the atoms. At the Fermi level it is so large that the named shells are a poor description. Most metals' empty p shells aren't projected on, so their neighbours' counts and shares take in part of that weight."]}, "run_times": {"this_property": ["Our DFT code, r²SCAN single point with density of states (3 atoms, 12×12×12 k-mesh, 22×22×22 k-mesh for the density of states): 41 s on 4 vCPUs (AMD EPYC)."]}}